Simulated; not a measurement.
{"subject": "Diffusion of In in place of Rh, with one Rh vacancy, along the Σ3 (112)[1-10] symmetric tilt boundary of RhAl (CsCl type)", "series": ["Vacancies, alone or with a guest, diffusing along the Σ3 (112)[1-10] symmetric tilt boundary of RhAl (CsCl type), in which the moving element changes", "Diffusion of In in place of Rh, with one Rh vacancy, along grain boundaries of RhAl (CsCl type), in which the boundary changes"], "method": "Plane-wave PAW r²SCAN, at a cutoff of 450 eV, with no spin–orbit coupling, zero-point energy, tunnelling or entropy. The periodic cell has 192 sites and one defect, 9.9 Å from its images. Its size is fixed, as are the atoms at its second boundary, 14.8 Å away. The perfect crystal's cell has 128 sites, and meshes that are about as dense. A learned potential proposed the defect's forms and the hops between them, some of several atoms at once, within about 4.5 Å of the boundary. An optimiser of ours then relaxed on r²SCAN's forces the forms that might be lowest, and the forms and saddles of the lowest routes, aiming at 0.03 eV/Å, on 4 k-points and with a Gaussian smearing of 0.25 eV. Those runs had no spin. It passed by those of the host's hops that the potential, corrected by the case's DFT results, put about 0.3 eV or more under their route's top. Hops in which atoms pass from site to site in a ring round the cell, or that take an antisite about half its width from the rest of the defect, were left out. Each relaxed hop was traced from end to end, in steps that move no atom by more than about 1 Å, so a short one may have no points but its ends and its top. No frequencies were calculated. Each energy is a single point on 22 k-points, with a search for lower electronic states, extrapolated from a smearing of 0.15 eV. There the program solves a few k-points and interpolates to the rest, and the search's trials take a coarser mesh. The other methods are such single points on r²SCAN's deciding structures, on 22 k-points, scaled to their own volume of RhAl: PBEsol (360 eV, lengths × 0.9977) and RPBE (360 eV, lengths × 1.0142). Lengths, charges and moments are r²SCAN's. A route is a chain of hops that carries In on without end, at least partly along the named direction, and its migration barrier is its highest point over that defect's lowest form. A guest and its vacancy or extra atom travel together, within about half the cell's width, so routes on which they part are left out. Of the host's atoms only Rh was sent from site to site, so forms and routes with antisites weren't sought, though any that turned up count. They could raise or lower the barrier. Each migration barrier counts from the lowest state in its own cell, so where the boundary binds the mover it can have a higher one than the crystal and still carry more.", "known_errors": "In random cases without a gap, a second search, twice as hard and on another potential, changed the easiest direction's value by 0.03 eV on average (2% of the mean value), and by over 0.1 eV in 4 of 32, and the other direction's by 0.02 eV on average (1% of the mean value), and by over 0.1 eV in 3 of 32. In tests, mostly of metals' grain boundaries, a new search in a cell of about twice the area changed the easiest direction's value by 0.15 eV on average (8% of the mean value), and by over 0.1 eV in 7 of 12, and the other direction's by 0.13 eV on average (6% of the mean value), and by over 0.1 eV in 3 of 11. One ordered boundary or interface at 0 K isn't a real one, which is more disordered and has many routes. ", "lab_check": "Too few measurements could be compared to pass or fail our migration barriers in conducting compounds. The mean error of r²SCAN was 1.56 eV for 3 loosely measured activation energies of guests in films of TiN (205% of their size, with all of ours too high). Such measurements disagree widely, and a film may have open gaps between its grains.", "clean_boundary": {"method": "r²SCAN", "crystal": "CsCl type", "sigma": 3, "disorientation_deg": 60.0, "energy_J_m2": 0.646, "excess_volume_A": 0.18, "work_of_separation_J_m2": 3.93, "roomiest_hole_radius_A": 1.9, "roomiest_hole_radius_in_the_bulk_A": 1.67, "repeat_in_coincidence_cells": 1, "found_by": "A search of 1,212 trials on interatomic potentials, ranked by the learned PET-MAD, varied the grains' slide, the boundary's number of atoms and its repeat, at the crystal's composition. r²SCAN relaxed the lowest candidates, and this is the lowest of those that ended soundly, or the simplest that ties with it."}, "doubts": ["Some of these results are doubtful; see the notes after them."], "in_the_perfect_crystal": [{"defect": "In in place of Rh, with one Rh vacancy", "searched": {"PET-MAD": {"starts": 20, "forms": 5, "paths": 17}, "r²SCAN": {"forms": 4, "paths": 2}}, "forms": [{"form": "A", "In": {"neighbours_A": {"Al": [2.71, 2.71, 2.71, 2.71, 2.71, 2.71, 2.74, 2.74], "Rh": [2.91, 2.91, 2.93, 2.93, 2.99, 2.99]}, "next_atom_beyond_those_A": 4.18, "Voronoi_volume_A3": 14.7, "from_the_nearest_Rh_site_A": 0.06, "Bader_charge_e": -0.3}, "emptiest_Rh_site_before_it_was_emptied": {"neighbours_A": {"Al": [2.58, 2.58, 2.58, 2.58, 2.58, 2.58, 2.58, 2.58], "Rh": [2.98, 2.98, 2.98, 2.98, 2.98, 2.98]}, "next_atom_beyond_those_A": 4.21, "Voronoi_volume_A3": 13.2}, "nearest_atom_to_that_site_now_A": 2.37, "In_to_that_A": 4.16, "over_the_lowest_form_eV": {"r²SCAN": 0.0}}, {"form": "B", "In": {"neighbours_A": {"Al": [2.71, 2.71, 2.71, 2.71, 2.71, 2.71, 2.71, 2.71], "Rh": [2.87, 2.93, 2.93, 2.94, 2.94]}, "next_atom_beyond_those_A": 4.21, "Voronoi_volume_A3": 14.8, "from_the_nearest_Rh_site_A": 0.02, "Bader_charge_e": -0.78}, "emptiest_Rh_site_before_it_was_emptied": {"neighbours_A": {"Al": [2.58, 2.58, 2.58, 2.58, 2.58, 2.58, 2.58, 2.58], "Rh": [2.98, 2.98, 2.98, 2.98, 2.98, 2.98]}, "next_atom_beyond_those_A": 4.21, "Voronoi_volume_A3": 13.2}, "nearest_atom_to_that_site_now_A": 2.48, "In_to_that_A": 3.0, "over_the_lowest_form_eV": {"r²SCAN": 0.09}}], "main_hops": [{"hop": 1, "between_forms": ["B", "B"], "atoms_that_move_A": [["In", 3.02]], "In_at_the_top": {"neighbours_A": {"Al": [2.45, 2.46, 2.47, 2.47]}, "next_atom_beyond_those_A": 3.29, "Voronoi_volume_A3": 18.3, "Bader_charge_e": -0.74}, "top_over_its_two_ends_eV": {"r²SCAN": [2.27, 2.27]}, "top_over_the_lowest_form_eV": {"r²SCAN": 2.36}}, {"hop": 2, "between_forms": ["B", "A"], "atoms_that_move_A": [["Rh", 3.04]], "Rh_at_the_top": {"neighbours_A": {"Al": [2.29, 2.29, 2.37, 2.37]}, "next_atom_beyond_those_A": 3.1, "Voronoi_volume_A3": 17.0, "Bader_charge_e": -1.8}, "top_over_its_two_ends_eV": {"r²SCAN": [3.46, 3.56]}, "top_over_the_lowest_form_eV": {"r²SCAN": 3.56}}], "lowest_route_in_any_direction": {"hops_in_a_repeat": 5, "repeat_A": 2.98, "highest_hop": 2, "migration_barrier_eV": {"r²SCAN": 3.56, "PBEsol": 3.47, "RPBE": 3.09}}}], "at_the_boundary": [{"defect": "In in place of Rh, with one Rh vacancy", "searched": {"PET-MAD": {"starts": 76, "forms": 73, "paths": 452}, "r²SCAN": {"forms": 21, "paths": 14, "further_tops_looked_at": 4}}, "forms": [{"form": "A", "In": {"height_A": 1.2, "neighbours_A": {"Rh": [2.63, 2.64, 2.64, 2.82, 2.82], "Al": [2.67, 2.77, 2.77]}, "next_atom_beyond_those_A": 3.15, "Voronoi_volume_A3": 17.2, "from_the_nearest_Rh_site_A": 1.97, "Bader_charge_e": 0.23}, "antisites": ["Al on Rh, 5.2 Å from the empty site", "In on Al, 2.6 Å from the empty site"], "element_of_the_empty_site": "Rh", "emptiest_Rh_site_before_it_was_emptied": {"height_A": 1.37, "neighbours_A": {"Al": [2.5, 2.53, 2.53, 2.56, 2.6, 2.66, 2.66], "Rh": [2.75, 2.95, 2.95, 2.97, 3.03, 3.03]}, "next_atom_beyond_those_A": 3.73, "Voronoi_volume_A3": 13.7}, "nearest_atom_to_that_site_now_A": 0.18, "In_to_that_A": 3.2, "host_atoms_well_off_their_sites": 1, "over_the_lowest_form_eV": {"r²SCAN": 0.0}}, {"form": "B", "In": {"height_A": 1.23, "neighbours_A": {"Rh": [2.62, 2.92, 2.92, 2.98, 2.99, 2.99], "Al": [2.74, 2.74, 2.75, 2.77, 2.78, 2.92, 3.08]}, "next_atom_beyond_those_A": 3.62, "Voronoi_volume_A3": 15.9, "from_the_nearest_Rh_site_A": 0.14, "Bader_charge_e": -0.05}, "emptiest_Rh_site_before_it_was_emptied": {"height_A": 1.37, "neighbours_A": {"Al": [2.5, 2.53, 2.53, 2.56, 2.6, 2.66, 2.66], "Rh": [2.75, 2.95, 2.95, 2.97, 3.03, 3.03]}, "next_atom_beyond_those_A": 3.73, "Voronoi_volume_A3": 13.7}, "nearest_atom_to_that_site_now_A": 2.08, "In_to_that_A": 5.15, "over_the_lowest_form_eV": {"r²SCAN": 0.01}}, {"form": "C", "In": {"height_A": 1.18, "neighbours_A": {"Rh": [2.62, 2.62, 2.8, 2.81, 2.84, 3.14], "Al": [2.66, 2.84, 2.84, 2.84, 3.02, 3.34, 3.34]}, "next_atom_beyond_those_A": 3.82, "Voronoi_volume_A3": 16.8, "from_the_nearest_Rh_site_A": 2.11, "Bader_charge_e": 0.24}, "antisites": ["Al on Rh, 5.2 Å from the empty site", "In on Al, 2.6 Å from the empty site"], "element_of_the_empty_site": "Rh", "emptiest_Rh_site_before_it_was_emptied": {"height_A": 1.37, "neighbours_A": {"Al": [2.5, 2.53, 2.53, 2.56, 2.6, 2.66, 2.66], "Rh": [2.75, 2.95, 2.95, 2.97, 3.03, 3.03]}, "next_atom_beyond_those_A": 3.73, "Voronoi_volume_A3": 13.7}, "nearest_atom_to_that_site_now_A": 0.17, "In_to_that_A": 3.06, "host_atoms_well_off_their_sites": 1, "over_the_lowest_form_eV": {"r²SCAN": 0.1}}, {"form": "D", "In": {"height_A": 0.03, "neighbours_A": {"Al": [2.62, 2.63, 2.83, 2.85, 2.99, 3.01, 3.25, 3.25, 3.29, 3.29], "Rh": [2.7, 2.7]}, "next_atom_beyond_those_A": 3.73, "Voronoi_volume_A3": 18.1, "from_the_nearest_Rh_site_A": 1.35, "Bader_charge_e": -0.42}, "emptiest_Rh_site_before_it_was_emptied": {"height_A": 1.37, "neighbours_A": {"Al": [2.5, 2.53, 2.53, 2.56, 2.6, 2.66, 2.66], "Rh": [2.75, 2.95, 2.95, 2.97, 3.03, 3.03]}, "next_atom_beyond_those_A": 3.73, "Voronoi_volume_A3": 13.7}, "nearest_atom_to_that_site_now_A": 1.41, "In_to_that_A": 1.41, "over_the_lowest_form_eV": {"r²SCAN": 0.18}}, {"form": "E", "In": {"height_A": 0.02, "neighbours_A": {"Al": [2.64, 2.75, 2.79, 2.81, 2.82, 2.83, 2.85, 2.85], "Rh": [2.86, 2.89, 2.91, 2.96, 3.03]}, "next_atom_beyond_those_A": 4.13, "Voronoi_volume_A3": 15.9, "from_the_nearest_Rh_site_A": 0.11, "Bader_charge_e": -0.46}, "emptiest_Rh_site_before_it_was_emptied": {"height_A": 1.37, "neighbours_A": {"Al": [2.5, 2.53, 2.53, 2.56, 2.6, 2.66, 2.66], "Rh": [2.75, 2.95, 2.95, 2.97, 3.03, 3.03]}, "next_atom_beyond_those_A": 3.73, "Voronoi_volume_A3": 13.7}, "nearest_atom_to_that_site_now_A": 2.44, "In_to_that_A": 3.02, "over_the_lowest_form_eV": {"r²SCAN": 0.93}}, {"form": "F", "In": {"height_A": 0.05, "neighbours_A": {"Al": [2.66, 2.77, 2.78, 2.79, 2.82, 2.88, 2.89, 2.99], "Rh": [2.86, 2.92, 2.93, 2.96, 3.0, 3.04]}, "next_atom_beyond_those_A": 4.17, "Voronoi_volume_A3": 15.8, "from_the_nearest_Rh_site_A": 0.11, "Bader_charge_e": -0.28}, "emptiest_Rh_site_before_it_was_emptied": {"height_A": 2.51, "neighbours_A": {"Al": [2.56, 2.56, 2.57, 2.57, 2.59, 2.59, 2.59, 2.65], "Rh": [2.95, 2.95, 2.98, 2.98, 3.0, 3.05]}, "next_atom_beyond_those_A": 4.19, "Voronoi_volume_A3": 13.3}, "nearest_atom_to_that_site_now_A": 2.16, "In_to_that_A": 5.15, "over_the_lowest_form_eV": {"r²SCAN": 1.03}}, {"form": "G", "In": {"height_A": 0.04, "neighbours_A": {"Al": [2.64, 2.78, 2.8, 2.8, 2.85, 2.85, 2.86, 2.86], "Rh": [2.89, 2.89, 2.91, 2.92, 3.01, 3.07]}, "next_atom_beyond_those_A": 4.17, "Voronoi_volume_A3": 15.6, "from_the_nearest_Rh_site_A": 0.13, "Bader_charge_e": -0.26}, "emptiest_Rh_site_before_it_was_emptied": {"height_A": 2.51, "neighbours_A": {"Al": [2.56, 2.56, 2.57, 2.57, 2.59, 2.59, 2.59, 2.65], "Rh": [2.95, 2.95, 2.98, 2.98, 3.0, 3.05]}, "next_atom_beyond_those_A": 4.19, "Voronoi_volume_A3": 13.3}, "nearest_atom_to_that_site_now_A": 2.42, "In_to_that_A": 4.12, "over_the_lowest_form_eV": {"r²SCAN": 1.08}}, {"form": "H", "In": {"height_A": 1.22, "neighbours_A": {"Rh": [2.62, 2.91, 2.93, 2.95, 2.99], "Al": [2.72, 2.75, 2.76, 2.78, 2.78, 2.78, 2.79]}, "next_atom_beyond_those_A": 3.64, "Voronoi_volume_A3": 16.0, "from_the_nearest_Rh_site_A": 0.15, "Bader_charge_e": -0.29}, "emptiest_Rh_site_before_it_was_emptied": {"height_A": 0.0, "neighbours_A": {"Al": [2.57, 2.59, 2.62, 2.62, 2.64, 2.64, 2.64, 2.64], "Rh": [3.03, 3.03, 3.03, 3.03, 3.05, 3.05]}, "next_atom_beyond_those_A": 4.21, "Voronoi_volume_A3": 14.0}, "nearest_atom_to_that_site_now_A": 2.56, "In_to_that_A": 2.95, "over_the_lowest_form_eV": {"r²SCAN": 1.28}}, {"form": "I", "In": {"height_A": 0.0, "neighbours_A": {"Al": [2.64, 2.79, 2.79, 2.79, 2.84, 2.84, 2.85, 2.85], "Rh": [2.9, 2.91, 2.94, 2.94, 3.04, 3.05]}, "next_atom_beyond_those_A": 4.19, "Voronoi_volume_A3": 15.7, "from_the_nearest_Rh_site_A": 0.11, "Bader_charge_e": -0.28}, "emptiest_Rh_site_before_it_was_emptied": {"height_A": 0.0, "neighbours_A": {"Al": [2.57, 2.59, 2.62, 2.62, 2.64, 2.64, 2.64, 2.64], "Rh": [3.03, 3.03, 3.03, 3.03, 3.05, 3.05]}, "next_atom_beyond_those_A": 4.21, "Voronoi_volume_A3": 14.0}, "nearest_atom_to_that_site_now_A": 2.41, "In_to_that_A": 4.21, "over_the_lowest_form_eV": {"r²SCAN": 1.78}}, {"form": "J", "In": {"height_A": 2.44, "neighbours_A": {"Rh": [2.58, 2.85, 2.89, 2.9, 2.97, 3.04], "Al": [2.68, 2.69, 2.73, 2.74, 2.74, 2.77, 2.79]}, "next_atom_beyond_those_A": 3.45, "Voronoi_volume_A3": 14.8, "from_the_nearest_Rh_site_A": 0.14, "Bader_charge_e": -0.2}, "emptiest_Rh_site_before_it_was_emptied": {"height_A": 1.37, "neighbours_A": {"Al": [2.5, 2.53, 2.53, 2.56, 2.6, 2.66, 2.66], "Rh": [2.75, 2.95, 2.95, 2.97, 3.03, 3.03]}, "next_atom_beyond_those_A": 3.73, "Voronoi_volume_A3": 13.7}, "nearest_atom_to_that_site_now_A": 1.11, "In_to_that_A": 4.12, "host_atoms_well_off_their_sites": 2, "over_the_lowest_form_eV": {"r²SCAN": 2.0}}], "main_hops": [{"hop": 1, "between_forms": ["D", "H"], "atoms_that_move_A": [["Rh", 3.12], ["In", 1.2]], "In_at_the_top": {"height_A": 1.24, "neighbours_A": {"Rh": [2.54, 2.77, 2.93, 3.05, 3.08], "Al": [2.7, 2.73, 2.73, 2.74, 2.76, 2.83, 2.84]}, "next_atom_beyond_those_A": 3.44, "Voronoi_volume_A3": 15.6, "Bader_charge_e": -0.3}, "top_over_its_two_ends_eV": {"r²SCAN": [3.19, 2.08]}, "top_over_the_lowest_form_eV": {"r²SCAN": 3.37}}, {"hop": 2, "between_forms": ["E", "G"], "atoms_that_move_A": [["Rh", 3.0]], "Rh_at_the_top": {"height_A": 1.68, "neighbours_A": {"Al": [2.32, 2.34, 2.39, 2.45]}, "next_atom_beyond_those_A": 3.09, "Voronoi_volume_A3": 17.3, "Bader_charge_e": -1.73}, "top_over_its_two_ends_eV": {"r²SCAN": [2.72, 2.57]}, "top_over_the_lowest_form_eV": {"r²SCAN": 3.65}}, {"hop": 3, "between_forms": ["J", "B"], "atoms_that_move_A": [["In", 3.09], ["Rh", 2.46], ["Al", 1.07]], "In_at_the_top": {"height_A": 1.93, "neighbours_A": {"Al": [2.4, 2.53, 2.53], "Rh": [2.47]}, "next_atom_beyond_those_A": 2.88, "Voronoi_volume_A3": 17.4, "Bader_charge_e": -0.3}, "top_over_its_two_ends_eV": {"r²SCAN": [2.31, 4.29]}, "top_over_the_lowest_form_eV": {"r²SCAN": 4.3}}, {"hop": 4, "between_forms": ["one that isn't listed", "one that isn't listed"], "atoms_that_move_A": [["Rh", 3.17], ["Al", 1.41]], "Rh_at_the_top": {"height_A": 0.81, "neighbours_A": {"Al": [2.28, 2.32, 2.5, 2.7], "Rh": [2.73]}, "next_atom_beyond_those_A": 2.89, "Voronoi_volume_A3": 17.6, "Bader_charge_e": -1.81}, "top_over_the_lowest_form_eV": {"r²SCAN": 4.39}}, {"hop": 5, "between_forms": ["F", "I"], "atoms_that_move_A": [["Rh", 3.08]], "Rh_at_the_top": {"height_A": 1.27, "neighbours_A": {"Al": [2.33, 2.33, 2.36, 2.39]}, "next_atom_beyond_those_A": 3.17, "Voronoi_volume_A3": 17.0, "Bader_charge_e": -1.97}, "top_over_its_two_ends_eV": {"r²SCAN": [3.44, 2.69]}, "top_over_the_lowest_form_eV": {"r²SCAN": 4.47}}], "lowest_route_along_[1-10]": {"hops_in_a_repeat": 6, "repeat_A": {"[1-10]": 4.21, "[11-1]": 0.0}, "highest_hop": 2, "migration_barrier_eV": {"r²SCAN": 3.65, "PBEsol": 3.56, "RPBE": 3.17}}, "lowest_route_along_[11-1]": {"hops_in_a_repeat": 14, "repeat_A": {"[1-10]": 0.0, "[11-1]": 5.16}, "highest_hop": 5, "migration_barrier_eV": {"r²SCAN": 4.47, "PBEsol": 4.33, "RPBE": 3.9}}}], "result": {"in the perfect crystal": {"migration_barrier_eV": {"r²SCAN": 3.56, "PBEsol": 3.47, "RPBE": 3.09}}, "along [1-10]": {"migration_barrier_eV": {"r²SCAN": 3.65, "PBEsol": 3.56, "RPBE": 3.17}}, "along [11-1]": {"migration_barrier_eV": {"r²SCAN": 4.47, "PBEsol": 4.33, "RPBE": 3.9}}, "segregation_energy_eV_negative_if_bound": {"r²SCAN": -2.04, "PBEsol": -1.92, "RPBE": -1.83}, "easiest_top_over_the_lowest_state_in_the_perfect_crystal_eV": {"r²SCAN": 1.61, "PBEsol": 1.64, "RPBE": 1.34}, "easiest_direction_less_the_perfect_crystal_eV": {"r²SCAN": 0.09, "PBEsol": 0.08, "RPBE": 0.08}, "agreement": "The methods agree on the sign. In r²SCAN, PBEsol and RPBE the migration barrier is higher along the boundary. They span 0.01 eV, or 11% of the largest.", "with_the_segregation_energy_counted": {"about": "That difference plus the segregation energy is the change in the activation energy of the flux that this defect carries, while it's dilute and in equilibrium with the perfect crystal. A strongly bound one soon fills its sites, and then gains less. Another defect may carry more.", "easiest_direction_less_the_perfect_crystal_eV": {"r²SCAN": -1.95, "PBEsol": -1.83, "RPBE": -1.75}, "agreement": "The methods agree on the sign. In r²SCAN, PBEsol and RPBE that flux has a lower activation energy along the boundary. They span 0.20 eV, or 10% of the largest."}, "log10_rates": {"about": "The common logarithm of (kT/h) exp(−E/kT), per second, with that migration barrier as E. The prefactor is assumed, and entropies and correlation are left out, so it may be off by a few powers of ten. It's for a defect that is already there.", "at_100_C": {"easiest direction": {"r²SCAN": -36.4, "PBEsol": -35.2, "RPBE": -29.9, "spread": 6.5}, "perfect crystal": {"r²SCAN": -35.2, "PBEsol": -34.0, "RPBE": -28.8, "spread": 6.4}}, "at_400_C": {"easiest direction": {"r²SCAN": -14.2, "PBEsol": -13.5, "RPBE": -10.6, "spread": 3.6}, "perfect crystal": {"r²SCAN": -13.5, "PBEsol": -12.8, "RPBE": -10.0, "spread": 3.5}}}}, "structures": {"of": "In in place of Rh, with one Rh vacancy, at the boundary, relaxed in r²SCAN", "cell_A": [[8.4246, 5.159, 0.0], [-8.4246, 5.159, 0.0], [0.0, 0.0, 29.5467]], "boundary_at_z_A": 14.77, "symbols": "Al Al Al Al Al Al Al Al Al Al Al Al Rh Rh Rh Rh Rh Rh Rh Rh Rh Rh Rh Rh Al Al Al Al Al Al Al Al Al Al Al Al Al Al Al Al Al Al Al Al Al Al Al Al Al Al Al Al Al Al Al Al Al Al Al Al Al Al Al Al Al Al Al Al Al Al Al Al Al Al Al Al Al Al Al Al Al Al Al Al Al Al Al Al Al Al Al Al Al Al Al Al Al Al Al Al Al Al Al Al Al Al Al Al Rh Rh Rh Rh Rh Rh Rh Rh Rh Rh Rh Rh Rh Rh Rh Rh Rh Rh Rh Rh Rh Rh Rh Rh Rh Rh Rh Rh Rh Rh Rh Rh Rh Rh Rh Rh Rh Rh Rh Rh Rh Rh Rh Rh Rh Rh Rh Rh Rh Rh Rh Rh Rh Rh Rh Rh Rh Rh Rh Rh Rh Rh Rh Rh Rh Rh Rh Rh Rh Rh Rh Rh Rh Rh Rh Rh Rh Rh Rh Rh Rh Rh In", "lowest_form_A": [[-2.11, 5.2, 0.0], [-4.21, 6.93, 1.34], [-4.21, 6.93, 28.21], [2.11, 0.04, 0.0], [0.0, 1.77, 1.34], [0.0, 1.77, 28.21], [2.11, 5.2, 0.0], [0.0, 6.93, 1.34], [0.0, 6.93, 28.21], [6.32, 5.2, 0.0], [4.21, 6.93, 1.34], [4.21, 6.93, 28.21], [-2.11, 7.79, 0.0], [-4.21, 9.49, 1.37], [-4.21, 9.49, 28.17], [2.11, 2.63, 0.0], [0.0, 4.33, 1.37], [0.0, 4.33, 28.17], [2.11, 7.79, 0.0], [0.0, 9.49, 1.37], [0.0, 9.49, 28.17], [6.32, 7.79, 0.0], [4.21, 9.49, 1.37], [4.21, 9.49, 28.17], [-2.1, 8.62, 2.48], [-4.21, 5.17, 3.73], [-2.1, 6.88, 4.94], [-4.21, 8.6, 6.18], [-2.1, 5.15, 7.38], [-4.21, 6.86, 8.61], [-2.1, 8.57, 9.83], [-4.2, 10.33, 11.12], [-2.04, 6.87, 12.26], [-4.2, 5.97, 13.58], [-2.08, 10.3, 14.75], [-4.2, 8.57, 16.09], [-2.12, 6.88, 17.24], [-4.21, 10.34, 18.46], [-2.1, 8.62, 19.71], [-4.21, 6.9, 20.94], [-2.1, 5.18, 22.16], [-4.21, 8.62, 23.37], [-2.1, 6.9, 24.6], [-4.21, 5.18, 25.82], [-2.11, 8.62, 27.06], [2.11, 3.46, 2.48], [0.0, 0.01, 3.73], [2.11, 1.72, 4.94], [0.0, 3.43, 6.18], [2.11, -0.01, 7.38], [0.0, 1.69, 8.6], [2.12, 3.42, 9.83], [-0.02, 5.11, 11.05], [2.06, 1.71, 12.26], [0.02, 3.39, 13.42], [2.1, 5.14, 14.75], [0.07, 3.44, 16.13], [2.13, 1.72, 17.24], [0.01, 5.17, 18.51], [2.12, 3.46, 19.71], [0.01, 1.73, 20.95], [2.11, 0.02, 22.16], [0.0, 3.46, 23.37], [2.11, 1.74, 24.6], [0.0, 0.02, 25.82], [2.11, 3.46, 27.07], [2.11, 8.62, 2.48], [0.0, 5.17, 3.73], [2.11, 6.88, 4.94], [0.0, 8.59, 6.18], [2.11, 5.14, 7.39], [0.01, 6.85, 8.6], [2.12, 8.58, 9.83], [0.04, 10.26, 11.05], [2.07, 6.82, 12.26], [0.0, 8.55, 13.42], [1.99, 10.25, 14.83], [-0.05, 8.59, 16.13], [2.13, 6.88, 17.26], [0.0, 10.33, 18.52], [2.11, 8.62, 19.73], [0.0, 6.89, 20.95], [2.11, 5.18, 22.16], [0.0, 8.62, 23.37], [2.11, 6.9, 24.6], [0.0, 5.18, 25.82], [2.11, 8.62, 27.07], [6.32, 8.62, 2.48], [4.21, 5.17, 3.73], [6.32, 6.88, 4.94], [4.22, 8.59, 6.17], [6.32, 5.14, 7.39], [4.22, 6.85, 8.59], [6.32, 8.58, 9.84], [4.22, 10.28, 11.0], [6.37, 6.81, 12.26], [4.22, 3.61, 13.43], [6.46, 10.25, 14.83], [4.22, 8.58, 16.17], [6.31, 6.88, 17.26], [4.22, 10.33, 18.5], [6.33, 8.62, 19.73], [4.22, 6.89, 20.95], [6.32, 5.18, 22.16], [4.22, 8.62, 23.37], [6.32, 6.9, 24.6], [4.21, 5.18, 25.82], [6.32, 8.62, 27.07], [-2.1, 6.05, 2.51], [-4.21, 7.74, 3.78], [-2.1, 9.46, 4.96], [-4.21, 6.01, 6.17], [-2.1, 7.72, 7.39], [-4.21, 9.43, 8.62], [-2.11, 5.99, 9.82], [-4.2, 7.69, 11.09], [-2.09, 9.41, 12.25], [-2.15, 7.7, 14.73], [-4.2, 5.97, 16.05], [-2.12, 9.46, 17.28], [-4.21, 7.75, 18.52], [-2.1, 6.03, 19.73], [-4.21, 9.48, 20.94], [-2.1, 7.76, 22.16], [-4.21, 6.04, 23.37], [-2.1, 9.48, 24.59], [-4.21, 7.76, 25.77], [-2.1, 6.06, 27.04], [2.11, 0.89, 2.51], [0.0, 2.58, 3.78], [2.11, 4.3, 4.96], [0.0, 0.85, 6.18], [2.11, 2.56, 7.39], [0.0, 4.28, 8.6], [2.12, 0.83, 9.82], [-0.01, 2.54, 10.97], [2.11, 4.25, 12.25], [0.01, 0.82, 13.39], [2.18, 2.54, 14.73], [0.02, 0.87, 16.18], [2.13, 4.3, 17.28], [0.01, 2.6, 18.55], [2.12, 0.87, 19.73], [0.01, 4.32, 20.95], [2.11, 2.6, 22.16], [0.0, 0.88, 23.37], [2.11, 4.32, 24.59], [0.0, 2.6, 25.77], [2.11, 0.9, 27.04], [2.11, 6.05, 2.51], [0.0, 7.74, 3.78], [2.11, 9.46, 4.96], [0.0, 6.01, 6.18], [2.11, 7.72, 7.39], [0.01, 9.44, 8.6], [2.12, 5.98, 9.82], [0.03, 7.7, 10.97], [2.19, 9.46, 12.32], [0.0, 5.98, 13.39], [1.93, 7.69, 14.85], [0.0, 6.03, 16.18], [2.11, 9.46, 17.3], [-0.0, 7.76, 18.55], [2.12, 6.04, 19.73], [0.0, 9.48, 20.95], [2.11, 7.76, 22.16], [0.0, 6.03, 23.37], [2.11, 9.48, 24.59], [0.0, 7.76, 25.77], [2.11, 6.06, 27.04], [6.32, 6.05, 2.51], [4.21, 7.74, 3.77], [6.32, 9.46, 4.96], [4.22, 6.01, 6.18], [6.32, 7.72, 7.39], [4.22, 9.44, 8.57], [6.32, 5.98, 9.82], [4.22, 7.7, 10.96], [6.25, 9.46, 12.32], [6.51, 7.68, 14.85], [4.22, 6.0, 16.03], [6.33, 9.45, 17.3], [4.22, 7.76, 18.55], [6.32, 6.04, 19.73], [4.22, 9.48, 20.95], [6.32, 7.76, 22.16], [4.22, 6.03, 23.37], [6.32, 9.48, 24.59], [4.21, 7.76, 25.77], [6.32, 6.06, 27.04], [-4.2, 2.8, 13.57]], "top_of_the_easiest_route_A": [[-2.11, 5.2, 0.0], [-4.21, 6.93, 1.34], [-4.21, 6.93, 28.21], [2.11, 0.04, 0.0], [0.0, 1.77, 1.34], [0.0, 1.77, 28.21], [2.11, 5.2, 0.0], [0.0, 6.93, 1.34], [0.0, 6.93, 28.21], [6.32, 5.2, 0.0], [4.21, 6.93, 1.34], [4.21, 6.93, 28.21], [-2.11, 7.79, 0.0], [-4.21, 9.49, 1.37], [-4.21, 9.49, 28.17], [2.11, 2.63, 0.0], [0.0, 4.33, 1.37], [0.0, 4.33, 28.17], [2.11, 7.79, 0.0], [0.0, 9.49, 1.37], [0.0, 9.49, 28.17], [6.32, 7.79, 0.0], [4.21, 9.49, 1.37], [4.21, 9.49, 28.17], [-2.11, 8.62, 2.48], [-4.21, 5.18, 3.72], [-2.11, 6.89, 4.92], [-4.22, 8.62, 6.15], [-2.11, 5.15, 7.33], [-4.22, 6.88, 8.56], [-2.12, 8.62, 9.79], [-4.22, 10.3, 11.02], [-2.09, 6.88, 11.97], [-4.38, 8.52, 13.36], [-2.1, 10.34, 14.78], [-4.32, 8.6, 16.13], [-2.08, 6.82, 17.42], [-4.19, 10.3, 18.51], [-2.09, 8.6, 19.74], [-4.2, 6.88, 20.96], [-2.1, 5.16, 22.2], [-4.2, 8.61, 23.38], [-2.1, 6.89, 24.62], [-4.21, 5.18, 25.83], [-2.1, 8.62, 27.07], [2.1, 3.46, 2.48], [-0.0, 0.02, 3.72], [2.1, 1.73, 4.93], [-0.01, 3.44, 6.17], [2.11, -0.0, 7.38], [-0.0, 1.71, 8.59], [2.09, 3.43, 9.8], [-0.09, 5.1, 11.05], [2.13, 1.67, 12.29], [-0.14, 3.44, 13.37], [2.03, 5.14, 14.76], [0.05, 3.35, 16.14], [2.15, 1.69, 17.23], [0.02, 5.14, 18.57], [2.12, 3.43, 19.74], [0.02, 1.71, 20.97], [2.12, 0.0, 22.17], [0.01, 3.45, 23.39], [2.11, 1.73, 24.61], [0.01, 0.02, 25.83], [2.11, 3.46, 27.07], [2.1, 8.62, 2.48], [-0.0, 5.18, 3.72], [2.11, 6.89, 4.93], [-0.0, 8.61, 6.16], [2.1, 5.16, 7.38], [-0.0, 6.87, 8.56], [2.12, 8.59, 9.81], [0.01, 10.29, 11.04], [2.06, 6.81, 12.29], [0.14, 8.63, 13.35], [2.17, 10.32, 14.74], [0.09, 8.6, 16.19], [2.15, 6.87, 17.3], [0.01, 10.31, 18.52], [2.13, 8.6, 19.74], [0.02, 6.88, 20.98], [2.12, 5.16, 22.18], [0.01, 8.61, 23.39], [2.11, 6.89, 24.62], [0.01, 5.18, 25.83], [2.11, 8.62, 27.07], [6.32, 8.62, 2.47], [4.21, 5.18, 3.72], [6.32, 6.89, 4.94], [4.21, 8.6, 6.16], [6.31, 5.17, 7.37], [4.21, 6.87, 8.6], [6.32, 8.6, 9.89], [4.22, 10.33, 10.95], [6.31, 6.91, 12.29], [4.07, 8.26, 13.5], [6.6, 10.05, 15.07], [4.23, 8.56, 16.14], [6.32, 6.82, 17.29], [4.23, 10.32, 18.49], [6.34, 8.58, 19.78], [4.23, 6.88, 20.97], [6.33, 5.16, 22.18], [4.22, 8.61, 23.39], [6.33, 6.88, 24.62], [4.22, 5.18, 25.83], [6.32, 8.62, 27.08], [-2.11, 6.06, 2.5], [-4.22, 7.75, 3.76], [-2.11, 9.48, 4.93], [-4.22, 6.02, 6.16], [-2.11, 7.76, 7.34], [-4.22, 9.47, 8.56], [-2.11, 6.0, 9.69], [-4.25, 7.74, 10.97], [-2.12, 9.35, 12.32], [-4.12, 6.0, 16.04], [-2.1, 9.37, 17.24], [-4.19, 7.72, 18.54], [-2.09, 6.0, 19.8], [-4.2, 9.46, 20.96], [-2.1, 7.74, 22.18], [-4.2, 6.02, 23.38], [-2.1, 9.47, 24.6], [-4.21, 7.75, 25.78], [-2.1, 6.05, 27.04], [2.1, 0.89, 2.5], [-0.0, 2.59, 3.77], [2.1, 4.31, 4.94], [0.0, 0.86, 6.16], [2.1, 2.58, 7.37], [-0.02, 4.29, 8.58], [2.12, 0.84, 9.79], [0.0, 2.54, 10.97], [2.02, 4.25, 12.24], [0.01, 0.85, 13.37], [2.06, 2.56, 14.77], [0.0, 0.82, 16.16], [2.1, 4.27, 17.33], [0.02, 2.56, 18.58], [2.13, 0.86, 19.74], [0.02, 4.3, 20.98], [2.12, 2.58, 22.18], [0.01, 0.86, 23.38], [2.11, 4.31, 24.6], [0.01, 2.59, 25.78], [2.11, 0.89, 27.04], [2.1, 6.05, 2.5], [0.0, 7.75, 3.77], [2.1, 9.47, 4.94], [-0.0, 6.02, 6.16], [2.1, 7.74, 7.37], [-0.0, 9.46, 8.59], [2.08, 6.0, 9.8], [0.01, 7.73, 10.95], [2.2, 9.45, 12.25], [-0.12, 6.04, 13.37], [2.04, 7.71, 14.82], [0.02, 6.03, 16.24], [2.16, 9.45, 17.3], [0.02, 7.74, 18.59], [2.13, 6.02, 19.76], [0.02, 9.46, 20.97], [2.12, 7.74, 22.18], [0.01, 6.02, 23.39], [2.11, 9.47, 24.6], [0.0, 7.75, 25.78], [2.11, 6.05, 27.04], [6.32, 6.06, 2.5], [4.21, 7.75, 3.76], [6.32, 9.47, 4.93], [4.2, 6.03, 6.16], [6.32, 7.73, 7.37], [4.22, 9.44, 8.57], [6.31, 6.02, 9.82], [4.22, 7.73, 11.01], [5.38, 10.15, 13.1], [4.19, 5.87, 13.38], [6.3, 7.65, 14.81], [4.21, 5.99, 16.17], [6.34, 9.4, 17.39], [4.24, 7.74, 18.58], [6.33, 6.01, 19.76], [4.22, 9.46, 20.97], [6.33, 7.74, 22.2], [4.22, 6.02, 23.38], [6.32, 9.47, 24.61], [4.22, 7.75, 25.78], [6.32, 6.05, 27.04], [-2.13, 7.49, 14.67]]}, "notes_on_the_results": {"doubts": ["For In in place of Rh, with one Rh vacancy, at the boundary: in this narrow cell it can travel through its periodic image, by a closed row of displaced atoms or by leaving a part of itself behind, which is no lone defect's route. Such forms, and the hops whose proposed paths do so, were set aside. ", "For In in place of Rh, with one Rh vacancy, at the boundary: its lowest form has an atom on another element's site, and might come apart. Such forms weren't sought systematically, so other cells may have one that was missed. The relaxed hops of its routes don't pass that form, so its barriers assume equilibrium between the forms, and leaving it may take more."]}, "run_times": ["search for forms and paths on the learned potential PET-MAD, 2 runs (191 atoms): 2,962 to 3,656 s each on 16 vCPUs (AMD EPYC 9755).", "force constants on the learned potential PET-MAD, from which DFT's optimiser starts, 14 runs (191 atoms): 60 to 392 s each on 8 vCPUs (AMD EPYC 9755).", "r²SCAN relaxations of forms, paths and saddles in the DFT code, 19 runs (191 atoms): 10 to 171 s each on one H100.", "search for forms and paths on the learned potential PET-MAD, 19 runs (127 to 191 atoms): 2 to 874 s each on 8 vCPUs (AMD EPYC 9755).", "r²SCAN single point, with a search for lower electronic states, in the DFT code, 19 runs (127 to 191 atoms): 30 to 67 s each on one H100.", "PBEsol stresses of the perfect crystal, for its lattice, in the DFT code (2 atoms): 10 s on 16 vCPUs (AMD EPYC).", "PBEsol single point, with a search for lower electronic states, in the DFT code, 6 runs (127 to 191 atoms): 21 to 32 s each on one H100.", "RPBE stresses of the perfect crystal, for its lattice, in the DFT code (2 atoms): 8 s on 16 vCPUs (AMD EPYC).", "RPBE single point, with a search for lower electronic states, in the DFT code, 6 runs (127 to 191 atoms): 23 to 26 s each on one H100.", "r²SCAN single point, with a search for lower electronic states, in the DFT code, 2 runs (128 to 192 atoms): 207 to 923 s each on 16 vCPUs (AMD EPYC).", "PBEsol single point, with a search for lower electronic states, in the DFT code, 2 runs (128 to 192 atoms): 87 to 437 s each on 16 vCPUs (AMD EPYC).", "RPBE single point, with a search for lower electronic states, in the DFT code, 2 runs (128 to 192 atoms): 80 to 378 s each on 16 vCPUs (AMD EPYC).", "r²SCAN relaxations of forms, paths and saddles in the DFT code, 5 runs (127 atoms): 235 to 772 s each on 8 vCPUs (AMD EPYC 9755)."]}